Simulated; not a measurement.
{"formula": "K2CeBiTe4", "space_group": "P2/m", "property": "orbital make-up of the electronic states", "method": {"name": "r²SCAN+rVV10, with Löwdin's projections of the states", "program": "our DFT code", "known_error": "In our tests on 61 crystals, our DFT code and VASP agreed within 0.05 eV on a centre and 1 point on a share nine times in ten, but another choice of orbitals often changes a share by 10 to 60% of itself, and typically moves a centre by 0.1 eV, or by 0.3 for an early metal's d and 0.7 for a metal's p."}, "notes": ["Our DFT code projects the states on free atoms' orbitals, made orthogonal by Löwdin's method, and our own script averages over energy, so counts and shares are approximate.", "A shell's centre is the mean energy of the middle 80% of its filled states, over all its element's atoms, and its marks are the means around their 10% and 90% points. Its count includes its share of the bonds, so a formally empty shell has one too.", "Energies are from the valence-band top, and states are counted down to −12 eV, or −17 for K 3p, Ce 5d, Bi 6s, Bi 6p, Te 5s and Te 5p. A shell may have gaps between its marks, so its centre is a mean and needn't be a level. Weight in a distant band can pull a mark far out, and the centre too.", "The shares of the highest filled and the lowest empty state are means over any states that are degenerate with them. Those within 0.3 eV can differ, since a flatter band nearby can outweigh that state.", "The rest of the states lies in shells that aren't named, such as most elements' outer s, or in no orbital, as between the atoms. Most metals' empty p shells aren't projected on, so their neighbours' counts and shares take in part of that weight.", "The d shell of Ce is wide enough to take in part of the neighbours' states, so its weight in the filled states can be too high.", "These states are calculated without spin–orbit coupling, which would split Bi 6p, Ce 4f and Te 5p, and could mix or swap the make-up of the band edges.", "The remaining notes are on the crystal's structure and ground state.", "r²SCAN leaves the 4f electron of trivalent Ce at the Fermi level, which can make an insulator a metal. A partly filled 4f shell has several states in r²SCAN, and a calculation can end in one that is up to 0.1 eV per atom above the lowest.", "The ground state leaves out spin–orbit coupling, which may narrow or close its gap.", "r²SCAN+rVV10 can choose the wrong magnetic order, or give one to a crystal that really has none."], "caution": "The crystal's structure or ground state is in some doubt; see the notes after the results.", "structure": {"cell": {"a": 7.97, "b": 4.591, "c": 8.533, "beta": 108.09}, "sites": [["K", "1a", 0, 0, 0], ["K", "1e", 0.5, 0.5, 0], ["Ce", "1f", 0, 0.5, 0.5], ["Bi", "1g", 0.5, 0, 0.5], ["Te", "2m", 0.243, 0, 0.7179], ["Te", "2n", 0.2651, 0.5, 0.2839]], "relaxed_in": "r²SCAN+rVV10", "starting_structure": "a calculated one from the Alexandria database"}, "values": {"filled_shells": {"K 3p": {"electrons_per_atom": 6.0, "centre_eV": -14.37, "lower_mark_eV": -14.6, "upper_mark_eV": -14.2}, "Ce 5d": {"electrons_per_atom": 1.8, "centre_eV": null, "lower_mark_eV": null, "upper_mark_eV": -1.6}, "Ce 4f": {"electrons_per_atom": 1.2, "centre_eV": -0.16, "lower_mark_eV": -1.4, "upper_mark_eV": 0.0}, "Bi 6s": {"electrons_per_atom": 2.0, "centre_eV": -11.13, "lower_mark_eV": -12.7, "upper_mark_eV": -5.0}, "Bi 6p": {"electrons_per_atom": 2.4, "centre_eV": null, "lower_mark_eV": null, "upper_mark_eV": -2.7}, "Te 5s": {"electrons_per_atom": 1.8, "centre_eV": -10.61, "lower_mark_eV": -11.5, "upper_mark_eV": -9.4}, "Te 5p": {"electrons_per_atom": 4.7, "centre_eV": -2.11, "lower_mark_eV": -3.7, "upper_mark_eV": -1.2}}, "shares_within_0.3_eV_of_the_valence_band_top_percent": {"Ce 4f": 100}, "shares_within_0.3_eV_of_the_conduction_band_bottom_percent": {"Ce 4f": 86, "Te 5p": 4, "Bi 6p": 4, "Ce 5d": 2, "Te 5s": 1, "the rest": 3}, "shares_of_the_highest_filled_state_percent": {"Ce 4f": 100}, "shares_of_the_lowest_empty_state_percent": {"Bi 6p": 46, "Ce 4f": 20, "Te 5p": 14, "Te 5s": 8, "the rest": 13}}, "ground_state": {"method": "r²SCAN+rVV10", "program": "our DFT code", "energy_above_hull_meV_per_atom": null, "magnetic_order": "antiferromagnetic", "kind_of_order_is_decided_in_this_method": false}, "notes_on_the_results": {"notes": ["Part of Ce 5d lies far down, among the s bands, which pull its lower mark down to −9.5 eV, and can pull its centre too, which comes out at −2.93 eV, so neither is given as a value.", "Part of Bi 6p lies far down, among the s bands, which pull its lower mark down to −8.9 eV, and can pull its centre too, which comes out at −3.92 eV, so neither is given as a value.", "The highest energy at which K 3p holds most of the states is −14.19 eV, and the next band begins 1.35 eV above that.", "The remaining notes are on the crystal's structure and ground state.", "The magnetic order is undecided, since the lowest states are too close to rank with confidence.", "The magnetic order is in doubt, since the runs that ranked the orders may have filled the orbitals differently.", "Beside the open 4f shell of trivalent Ce, the gap in r²SCAN+rVV10 usually opens at the 4f levels, and one of this size was typically a third of HSE06's in our tests.", "The f electrons can settle in several states here, and a plain start needn't reach the lowest. So after a first relaxation and search of the magnetic orders, our DFT code searched for it, on coarse settings and with no symmetry imposed. The r²SCAN+rVV10 structure and order were then found again, starting from that search's orbitals. A lower state may still exist, as in a larger cell. The crystal isn't compared with competing phases, since their orbitals weren't searched in that way. The ground state wasn't run with spin–orbit coupling, since such a run can't be started from chosen orbitals here."]}, "run_times": {"this_property": ["Our DFT code, r²SCAN+rVV10 single point with density of states (16 atoms, 5×5×5 k-mesh, 9×9×9 k-mesh for the density of states, spin-polarised): 19 min on 16 vCPUs (Intel Xeon)."]}}